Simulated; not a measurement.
{"formula": "Ta2VF12", "space_group": "P-1", "property": "surface energy and band edges", "of": {"face": "(0 0 1)", "termination": "F, with F at 0.67 Å, F at 1.34 Å and Ta at 1.49 Å beneath it as cut"}, "method": {"name": "r²SCAN+U+rVV10 (U = 1 eV on V) on a slab, with HSE06 for the band edges that are marked so", "program": "dft", "known_error": "Magnets with a gap are untested, and on ten faces of other crystals ionisation energies were on average 0.8 eV too low in r²SCAN and 0.4 eV off in HSE06, and up to 1.7 and 1.1 too low. No slab in those tests had a U."}, "notes": ["The slab was started in the crystal's magnetic order, and no other was tried at the face.", "Layers, chains or molecules can stay where they began, with forces under the limit, so the outer atoms' moves are unsure.", "The moments are sizes, for each element's outermost atoms, however deep those lie. Each is within a sphere whose radius is about 0.4 of its atom's shortest bond, so a change in that bond at the face changes the value by that alone.", "The cut breaks no bond between nearest neighbours.", "With a U, the d or f electrons at a face may have several states, and no other was sought.", "The remaining notes are on the crystal's structure and ground state.", "In our tests on five chlorides and bromides, the gap in r²SCAN with a U was up to 1.5 eV too narrow. We have tested no fluoride, whose gap may be several eV too narrow.", "With spin–orbit coupling a gap in r²SCAN+U+rVV10 is usually too narrow, so it needn't be nearer the real one than the gap without.", "r²SCAN+U+rVV10 can choose the wrong magnetic order, or give one to a crystal that really has none."], "caution": "The crystal's structure or ground state is in some doubt; see the notes after the results.", "values": {"surface_energy_J_per_m2": 0.14, "cleavage_energy_meV_per_A2": 18.1, "ionisation_energy_eV": 6.04, "electron_affinity_eV": 3.99, "ionisation_energy_hse06_eV": 6.68, "electron_affinity_hse06_eV": 3.63, "gap_at_face_eV": 2.05, "tensile_surface_stress_averaged_over_directions_N_per_m": 0.0, "outer_atoms_move_out_from_slab_middle_A": {"F": 0.01}, "moment_within_spheres_of_topmost_atoms_μB": {"V": 2.25}, "their_moment_within_spheres_in_the_crystal_μB": {"V": 2.25}}, "structure": {"cell": {"a": 4.986, "b": 5.422, "c": 8.702, "alpha": 74.42, "beta": 90.01, "gamma": 63.45}, "sites": [["Ta", "2i", 0.2603, 0.517, 0.7269], ["V", "1a", 0, 0, 0], ["F", "2i", 0.0293, 0.2628, 0.4528], ["F", "2i", 0.0066, 0.7367, 0.8653], ["F", "2i", 0.0675, 0.2681, 0.8019], ["F", "2i", 0.4597, 0.7391, 0.0691], ["F", "2i", 0.4499, 0.7475, 0.7087], ["F", "2i", 0.5358, 0.2652, 0.6283]], "relaxed_in": "r²SCAN+U+rVV10 (U = 1 eV on V)", "starting_structure": "a guess, made by putting other elements into another crystal's structure, and relaxing or resizing it with learned potentials", "slab": {"atoms": 45, "thickness_A": 24.9, "surface_cell": {"a": 4.99, "b": 5.42, "gamma": 63.4}}}, "ground_state": {"method": "r²SCAN+U+rVV10", "program": "dft", "energy_above_hull_meV_per_atom": 0, "magnetic_order": "ferromagnetic", "kind_of_order_is_decided_in_this_method": false}, "notes_on_the_results": {"notes": ["The values leave out spin–orbit coupling, which takes the crystal's gap from 2.05 to 1.95 eV, and can move both band edges.", "The slab is bare and stoichiometric. A learned potential (PET-OMat) chose its cut, and r²SCAN+U+rVV10 relaxed it from the crystal's own positions, with its middle held. A reconstruction may have been missed.", "The remaining notes are on the crystal's structure and ground state.", "The crystal's relaxation moved far from the starting structure.", "The magnetic order is undecided, since the lowest states are too close to rank with confidence.", "The gap depends on the order: in r²SCAN+U+rVV10 and on the same k-points, another state, with opposed spins and no net moment, has a gap that is 0.06 eV wider."]}, "run_times": {"this_property": ["The learned potential PET-OMat, first guess at the structure, which DFT may not use (15 atoms): 17 s on 4 vCPUs (AMD EPYC).", "The learned potential PET-OMat, screening and relaxations of candidate slabs, 3 runs (at most 96 atoms): from 2.1 min (1 face) to 3.9 min (13 faces) on 16 vCPUs, summing to 8.1 min.", "r²SCAN+U+rVV10 relaxation in a fixed cell, 6 runs (spin-polarised, cell with vacuum): from 28 s (30 atoms, 12 k-points, 6 steps) to 3.7 min (45 atoms, 8 k-points, 19 steps) on 16 vCPUs (Intel Xeon), summing to 9.9 min.", "r²SCAN+U+rVV10 single point, 12 runs (spin-polarised): from 12 s (15 atoms, 60 k-points) to 1.7 min (75 atoms, 15 k-points, cell with vacuum) on 16 vCPUs (Intel Xeon), summing to 9.3 min.", "r²SCAN+U+rVV10 single point with band energies, 4 runs (spin-polarised): from 7 s (15 atoms, 40 k-points, bands at 1 k-point) to 6.0 min (75 atoms, 15 k-points, bands at 29 k-points, cell with vacuum) on 16 vCPUs (Intel Xeon), summing to 11 min.", "HSE06 single point with band energies (15 atoms, 40 k-points, bands at 7 k-points, spin-polarised): 54 s on 16 vCPUs (AMD EPYC).", "HSE06 single point, 3 runs (spin-polarised, cell with vacuum): from 89 s (30 atoms, 9 k-points) to 4.3 min (45 atoms, 6 k-points) on 16 vCPUs (Intel Xeon), summing to 10 min.", "Together these used 13 vCPU-hours.", "These runs were for 3 cuts of its faces together."]}}